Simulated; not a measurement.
{"formula": "LaYCu4Sn4", "space_group": "P4mm", "property": "electric field gradients and quadrupole couplings", "method": {"name": "r²SCAN", "program": "dft", "known_error": "In our tests on 74 crystals, 83 quadrupole couplings of various elements lay typically 10% from the measured ones, and within 25% four times in five, though small ones can be far off."}, "notes": ["The gradients are for atoms at rest. Vzz is the tensor's principal value of largest size. A coupling is the size of eQVzz/h, for the isotope's tabulated quadrupole moment Q (Stone, IAEA, INDC(NDS)-0833, 2021). A site's number counts its element's sites in the structure's order.", "Spin–orbit coupling is left out, which can move the gradients at and beside Sn. In our tests it moved some heavy elements' by next to nothing, and Bi's in Bi₂Se₃ by over half.", "The remaining notes are on the crystal's structure and ground state.", "r²SCAN puts grey tin, the reference for Sn, about 0.1 eV per atom too far below white tin, the metal (against the real difference in Mehl et al., arXiv:2010.07168). So a metal's formation energy can be about 0.1 eV too high for each Sn atom, as our fit to measured intermetallics also finds, with a wide scatter. That changes its energy above the hull only where elemental Sn is a competing phase."], "caution": "Some of these results are doubtful; see the notes after them.", "structure": {"cell": {"a": 4.434, "c": 10.614}, "sites": [["La", "1a", 0, 0, 0], ["Y", "1b", 0.5, 0.5, 0.4739], ["Cu", "1a", 0, 0, 0.6073], ["Cu", "1b", 0.5, 0.5, 0.8797], ["Cu", "2c", 0.5, 0, 0.2474], ["Sn", "1a", 0, 0, 0.3728], ["Sn", "1b", 0.5, 0.5, 0.1193], ["Sn", "2c", 0.5, 0, 0.7387]], "relaxed_in": "r²SCAN", "starting_structure": "a guess, made by putting other elements into another crystal's structure, and relaxing or resizing it with learned potentials"}, "values": {"sites": {"La": {"Vzz_1e21_V_per_m2": 5.44, "asymmetry": 0.0, "isotope": "139La", "quadrupole_coupling_size_MHz": 27.1, "highest_NQR_line_MHz": 5.81}, "Y": {"Vzz_1e21_V_per_m2": 1.79, "asymmetry": 0.0}, "Cu1": {"Vzz_1e21_V_per_m2": -0.97, "asymmetry": 0.0, "Vzz_axis": "along c (towards a neighbouring Sn)", "isotope": "63Cu", "quadrupole_coupling_size_MHz": 5.18, "highest_NQR_line_MHz": 2.59}, "Cu2": {"Vzz_1e21_V_per_m2": -0.64, "asymmetry": 0.0, "Vzz_axis": "along c (towards a neighbouring Sn)", "isotope": "63Cu", "quadrupole_coupling_size_MHz": 3.39, "highest_NQR_line_MHz": 1.7}, "Cu3": {"Vzz_1e21_V_per_m2": -1.27, "asymmetry": 0.16, "Vzz_axis": "along c", "isotope": "63Cu", "quadrupole_coupling_size_MHz": 6.76, "highest_NQR_line_MHz": 3.39}, "Sn1": {"Vzz_1e21_V_per_m2": null}, "Sn2": {"Vzz_1e21_V_per_m2": 2.14, "asymmetry": 0.0}, "Sn3": {"Vzz_1e21_V_per_m2": -16.1, "asymmetry": 0.22}}}, "ground_state": {"method": "r²SCAN", "program": "dft", "energy_above_hull_meV_per_atom": 25, "magnetic_order": "none"}, "notes_on_the_results": {"notes": ["In 10²¹ V/m², Vzz comes out as +0.11 (asymmetry 0.00) at Sn1. That isn't given as a value, since it changes much with the k-points.", "By Löwdin's projections, Cu1's d orbitals hold 9.73 electrons, and dxy + dx²−y² − (dxz + dyz)/2 − dz² is 0.00, with z along the axis of Vzz; Cu2's d orbitals hold 9.74 electrons, and dxy + dx²−y² − (dxz + dyz)/2 − dz² is 0.00, with z along the axis of Vzz; Cu3's d orbitals hold 9.74 electrons, and dxy + dx²−y² − (dxz + dyz)/2 − dz² is +0.01, with z along the axis of Vzz. These counts move charge from anions to cations, so they compare only between sites with like neighbours, and to about 0.03 electron. A positive imbalance makes Vzz more positive, but uneven p orbitals, which aren't counted, often outweigh it.", "At La, Y, Sn2 and Sn3, a coarser mesh of k-points may change the gradient by up to a quarter, or by 0.04 × 10²¹ V/m² where it is small."]}, "run_times": {"this_property": ["r²SCAN single point with electric field gradients (10 atoms, 1,960 k-points): 36 s on 16 vCPUs (AMD EPYC).", "r²SCAN single point with electric field gradients (10 atoms, 864 k-points): 60 s on 4 vCPUs (AMD EPYC).", "r²SCAN single point (10 atoms, 432 k-points): 62 s on 4 vCPUs (AMD EPYC).", "Together these used 18 vCPU-minutes."]}}